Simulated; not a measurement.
{"formula": "CaNi2O4", "space_group": "P2/c", "property": "phonon spectrum", "method": {"name": "harmonic phonons by finite displacements in r²SCAN+U", "program": "The DFT code for the forces and phonopy 4.13 for the interpolation, with our own scripts for the force constants and sums", "known_error": "In our tests of r²SCAN on magnetic insulators, mostly with a U, the highest optical frequency at Γ, without any longitudinal shift, was typically 1% from the measured one and at worst 35% (17 crystals), and the entropy, which lacks the spins' part, up to 22% too low (4)."}, "notes": ["The force constants are from frozen waves at 8 distinct wavevectors, on a superlattice that is at least 9 Å across.", "The LO–TO splitting is from Born charges and ε∞ found by perturbation theory with PBEsol+U, on the crystal as relaxed in PBEsol+U, with a U of 6.2 eV on Ni, so the longitudinal modes and the highest frequency are less sure than the rest.", "The optical frequencies at Γ are without the shift of the longitudinal modes.", "On a superlattice under 10 Å across the displacements may be off by 5% or more, since it has few of the long waves on which they rest.", "The sums over the modes are given whether or not the crystal survives to each temperature, and leave out anharmonicity, thermal expansion and the spins' part.", "The forces are those of its calculated ferrimagnetic order at 0 K.", "An instability between the calculated wavevectors could be missed, as could a weak one to a uniform strain.", "The Debye temperature is that of a Debye spectrum with the same mean frequency, and can lie far from the usual one, which rests on the sound waves.", "The dispersion's lines are in the reciprocal axes of the conventional cell, and run from Γ up to the wave that doubles the primitive cell. A point with * is interpolated, which is least sure for the lowest branches, and can make a real mode imaginary. At ζ = 0 the longitudinal modes have their shift for that direction. On a superlattice under 10 Å across, a low mode with * can be off by half or more, as one was in our test of HfVGe.", "Wavevectors q are in the reciprocal axes of the conventional cell.", "The remaining notes are on the crystal's structure and ground state.", "In our tests on oxides, the gap in r²SCAN with a U missed measured ones by 0.5 eV on average, and was about as often too wide as too narrow.", "r²SCAN+U can choose the wrong magnetic order, or give one to a crystal that really has none.", "With a U, an order of the d orbitals can distort a crystal far more than it really does."], "caution": "Some of these results are doubtful; see the notes after them.", "values": {"has_imaginary_modes": false, "highest_frequency_cm-1": 673, "optical_frequencies_at_gamma_cm-1": [57, 74, 126, 130, 149, 164, 181, 187, 193, 201, 203, 220, 220, 222, 225, 230, 244, 247, 249, 251, 260, 266, 268, 269, 275, 275, 276, 286, 288, 305, 314, 318, 323, 346, 357, 370, 374, 383, 384, 387, 389, 389, 396, 399, 399, 400, 406, 428, 435, 440, 442, 442, 445, 466, 469, 475, 488, 515, 517, 530, 530, 535, 536, 541, 546, 547, 551, 554, 563, 564, 569, 573, 588, 594, 604, 610, 619, 620, 628, 632, 669], "highest_longitudinal_frequency_at_gamma_cm-1": 673, "frequencies_at_zone_boundary_cm-1": {"q = (0, 0, 1/2)": [37, 37, 45, 45, 108, 108, 136, 136, 159, 159, 197, 197, 201, 201, 201, 201, 238, 238, 243, 243, 247, 247, 255, 255, 267, 267, 273, 273, 273, 273, 284, 284, 313, 313, 347, 347, 357, 357, 379, 379, 384, 384, 388, 388, 393, 393, 400, 400, 404, 404, 431, 431, 438, 438, 446, 446, 467, 467, 484, 484, 517, 517, 529, 529, 536, 536, 544, 544, 549, 549, 563, 563, 565, 565, 583, 583, 601, 601, 615, 615, 623, 623, 672, 672], "q = (0, 1/2, 0)": [69, 115, 132, 137, 137, 153, 158, 166, 169, 177, 180, 187, 187, 196, 205, 208, 209, 220, 224, 225, 226, 230, 231, 242, 242, 246, 254, 255, 262, 264, 270, 283, 301, 313, 324, 332, 338, 343, 344, 349, 356, 357, 380, 382, 385, 389, 389, 389, 430, 432, 445, 449, 459, 466, 466, 466, 474, 480, 500, 500, 505, 523, 527, 527, 532, 533, 538, 547, 550, 555, 555, 566, 569, 570, 577, 582, 591, 600, 615, 626, 627, 632, 645, 653], "q = (1/2, 1/2, 0)": [88, 124, 127, 127, 137, 139, 154, 160, 170, 181, 182, 184, 192, 195, 197, 207, 210, 214, 221, 221, 236, 236, 237, 238, 244, 261, 273, 274, 276, 286, 288, 293, 293, 297, 314, 314, 317, 319, 321, 321, 351, 356, 363, 363, 389, 396, 420, 429, 433, 435, 437, 439, 465, 468, 471, 478, 481, 488, 492, 495, 505, 519, 522, 522, 530, 535, 537, 539, 545, 546, 565, 568, 570, 572, 579, 583, 587, 600, 608, 612, 631, 631, 634, 648], "q = (1/2, 0, 1/2)": [90, 90, 119, 119, 126, 126, 149, 149, 169, 169, 180, 180, 188, 188, 200, 200, 209, 209, 211, 211, 239, 239, 252, 252, 260, 260, 278, 278, 285, 285, 291, 291, 300, 300, 328, 328, 358, 358, 361, 361, 367, 367, 378, 378, 395, 395, 409, 409, 426, 426, 428, 428, 441, 441, 460, 460, 467, 467, 494, 494, 504, 504, 531, 531, 533, 533, 536, 536, 552, 552, 560, 560, 565, 565, 582, 582, 600, 600, 623, 623, 632, 632, 644, 644], "q = (1/2, 0, 0)": [93, 101, 115, 124, 130, 135, 138, 138, 171, 172, 172, 180, 192, 193, 197, 197, 206, 206, 208, 209, 232, 247, 251, 254, 259, 272, 276, 280, 281, 284, 288, 295, 297, 305, 321, 336, 358, 359, 361, 361, 366, 367, 368, 383, 394, 398, 410, 414, 423, 426, 428, 429, 439, 440, 459, 462, 466, 468, 489, 500, 505, 505, 529, 529, 534, 534, 536, 539, 550, 554, 556, 562, 563, 567, 578, 583, 602, 606, 615, 621, 632, 636, 639, 649], "q = (0, 1/2, 1/2)": [101, 101, 132, 132, 140, 140, 159, 159, 171, 171, 193, 193, 198, 198, 204, 204, 211, 211, 222, 222, 232, 232, 238, 238, 242, 242, 252, 252, 260, 260, 278, 278, 307, 307, 329, 329, 340, 340, 350, 350, 354, 354, 382, 382, 387, 387, 389, 389, 429, 429, 449, 449, 463, 463, 466, 466, 484, 484, 491, 491, 513, 513, 528, 528, 530, 530, 547, 547, 550, 550, 562, 562, 569, 569, 582, 582, 591, 591, 624, 624, 632, 632, 645, 645], "q = (1/2, 1/2, 1/2)": [105, 105, 128, 128, 138, 138, 162, 162, 174, 174, 175, 175, 195, 195, 203, 203, 212, 212, 221, 221, 236, 236, 239, 239, 256, 256, 271, 271, 278, 278, 292, 292, 300, 300, 308, 308, 317, 317, 322, 322, 356, 356, 361, 361, 392, 392, 425, 425, 433, 433, 437, 437, 466, 466, 474, 474, 486, 486, 494, 494, 511, 511, 520, 520, 535, 535, 538, 538, 545, 545, 565, 565, 573, 573, 578, 578, 593, 593, 613, 613, 627, 627, 644, 644]}, "dispersion_cm-1": {"(ζ, 0, 0)": {"ζ = 0": [0, 0, 0, 57, 74, 126, 130, 154, 164, 181, 187, 193, 201, 203, 220, 220, 222, 225, 231, 245, 247, 249, 252, 265, 266, 268, 269, 275, 275, 276, 286, 288, 305, 317, 319, 323, 346, 357, 374, 379, 383, 384, 387, 389, 389, 398, 399, 400, 406, 408, 428, 435, 440, 442, 445, 456, 466, 469, 475, 488, 517, 518, 529, 530, 535, 536, 546, 546, 547, 551, 563, 563, 564, 569, 577, 588, 594, 604, 619, 620, 624, 628, 647, 669], "ζ = 1/4*": [49, 66, 87, 98, 101, 133, 133, 154, 158, 160, 183, 186, 194, 194, 211, 214, 216, 220, 223, 237, 240, 241, 250, 254, 261, 266, 268, 273, 280, 283, 298, 299, 311, 311, 316, 324, 352, 353, 363, 371, 374, 376, 378, 383, 393, 397, 404, 407, 412, 417, 428, 438, 442, 442, 456, 457, 466, 472, 482, 487, 513, 514, 526, 530, 535, 537, 540, 542, 550, 554, 556, 560, 562, 577, 581, 581, 598, 607, 614, 621, 625, 631, 649, 656], "ζ = 1/2": [93, 101, 115, 124, 130, 135, 138, 138, 171, 172, 172, 180, 192, 193, 197, 197, 206, 206, 208, 209, 232, 247, 251, 254, 259, 272, 276, 280, 281, 284, 288, 295, 297, 305, 321, 336, 358, 359, 361, 361, 366, 367, 368, 383, 394, 398, 410, 414, 423, 426, 428, 429, 439, 440, 459, 462, 466, 468, 489, 500, 505, 505, 529, 529, 534, 534, 536, 539, 550, 554, 556, 562, 563, 567, 578, 583, 602, 606, 615, 621, 632, 636, 639, 649]}, "(0, ζ, 0)": {"ζ = 0": [0, 0, 0, 57, 74, 126, 130, 149, 164, 185, 187, 193, 203, 204, 220, 220, 222, 225, 230, 244, 249, 250, 251, 260, 267, 268, 269, 275, 276, 276, 286, 288, 305, 314, 318, 323, 346, 357, 370, 374, 383, 384, 387, 389, 392, 396, 399, 400, 402, 406, 428, 435, 440, 442, 442, 445, 466, 469, 475, 488, 515, 520, 529, 530, 535, 541, 545, 546, 551, 554, 558, 563, 564, 570, 573, 594, 594, 604, 610, 620, 628, 632, 651, 673], "ζ = 1/4*": [43, 72, 97, 118, 121, 139, 143, 154, 172, 182, 183, 190, 194, 201, 203, 207, 215, 220, 220, 226, 229, 234, 240, 244, 248, 256, 260, 270, 281, 282, 300, 309, 312, 312, 325, 326, 331, 332, 356, 357, 360, 363, 370, 379, 382, 383, 403, 405, 423, 426, 437, 438, 450, 461, 463, 469, 474, 475, 479, 489, 510, 511, 521, 528, 539, 542, 545, 550, 551, 556, 557, 561, 563, 571, 572, 589, 596, 610, 612, 618, 633, 633, 642, 659], "ζ = 1/2": [69, 115, 132, 137, 137, 153, 158, 166, 169, 177, 180, 187, 187, 196, 205, 208, 209, 220, 224, 225, 226, 230, 231, 242, 242, 246, 254, 255, 262, 264, 270, 283, 301, 313, 324, 332, 338, 343, 344, 349, 356, 357, 380, 382, 385, 389, 389, 389, 430, 432, 445, 449, 459, 466, 466, 466, 474, 480, 500, 500, 505, 523, 527, 527, 532, 533, 538, 547, 550, 555, 555, 566, 569, 570, 577, 582, 591, 600, 615, 626, 627, 632, 645, 653]}, "(0, 0, ζ)": {"ζ = 0": [0, 0, 0, 57, 74, 126, 130, 149, 164, 181, 187, 193, 201, 203, 220, 220, 222, 225, 230, 247, 248, 249, 251, 262, 266, 268, 269, 275, 275, 276, 286, 288, 305, 318, 323, 346, 357, 365, 374, 383, 384, 386, 387, 389, 392, 398, 399, 400, 402, 406, 428, 435, 440, 442, 442, 445, 466, 469, 482, 488, 515, 517, 529, 530, 536, 536, 541, 546, 547, 551, 561, 563, 564, 569, 579, 588, 594, 604, 611, 619, 620, 628, 664, 669], "ζ = 1/4*": [19, 23, 51, 57, 64, 129, 136, 148, 149, 173, 193, 194, 198, 201, 210, 211, 229, 235, 238, 246, 247, 249, 250, 263, 264, 268, 270, 274, 274, 275, 285, 286, 308, 316, 333, 347, 356, 363, 374, 383, 384, 385, 387, 389, 390, 395, 399, 401, 402, 405, 429, 433, 439, 440, 445, 446, 466, 468, 483, 487, 516, 517, 529, 529, 536, 536, 542, 546, 547, 551, 562, 563, 564, 568, 581, 586, 597, 604, 612, 618, 621, 626, 667, 671], "ζ = 1/2": [37, 37, 45, 45, 108, 108, 136, 136, 159, 159, 197, 197, 201, 201, 201, 201, 238, 238, 243, 243, 247, 247, 255, 255, 267, 267, 273, 273, 273, 273, 284, 284, 313, 313, 347, 347, 357, 357, 379, 379, 384, 384, 388, 388, 393, 393, 400, 400, 404, 404, 431, 431, 438, 438, 446, 446, 467, 467, 484, 484, 517, 517, 529, 529, 536, 536, 544, 544, 549, 549, 563, 563, 565, 565, 583, 583, 601, 601, 615, 615, 623, 623, 672, 672]}}, "density_of_states": {"bin_width_cm-1": 40, "percent_of_modes": [0, 1, 3, 5, 7, 9, 9, 6, 7, 7, 6, 7, 5, 11, 7, 6, 2]}, "mean_frequency_cm-1": 374, "mean_frequency_by_element_cm-1": {"Ca": 222, "Ni": 306, "O": 446}, "debye_temperature_of_the_mean_frequency_K": 717, "widest_gap_cm-1": 0, "zero_point_energy_meV_per_atom": 69.6, "vibrational_free_energy_meV_per_atom": {"50 K": 69, "100 K": 69, "200 K": 62, "298 K": 48, "600 K": -29, "1000 K": -187}, "vibrational_entropy_J_per_K_mol_atoms": {"50 K": 0.6, "100 K": 3.0, "200 K": 10.0, "298 K": 16.6, "600 K": 31.5, "1000 K": 43.7}, "isochoric_heat_capacity_J_per_K_mol_atoms": {"50 K": 1.6, "100 K": 6.1, "200 K": 14.3, "298 K": 18.8, "600 K": 23.1, "1000 K": 24.2}, "isochoric_specific_heat_at_298_K_J_per_g_K": 0.594, "mean_on_site_force_constant_N_per_m": {"Ca": 132, "Ni": 399, "O": 206}, "rms_displacement_along_one_axis_at_298_K_Å": {"Ca": 0.08, "Ni": 0.061, "O": 0.077}, "rms_displacement_along_one_axis_at_0_K_Å": {"Ca": 0.047, "Ni": 0.035, "O": 0.054}, "rms_displacement_by_axis_at_298_K_Å": {"Ca": {"a": 0.087, "b": 0.084, "c": 0.075}, "Ni": {"a": 0.06, "b": 0.055, "c": 0.067}, "O": {"a": 0.078, "b": 0.074, "c": 0.082}}}, "structure": {"cell": {"a": 5.841, "b": 4.939, "c": 11.923, "beta": 114.74}, "sites": [["Ca", "2e", 0, 0.1367, 0.25], ["Ca", "2f", 0.5, 0.5277, 0.25], ["Ni", "2a", 0, 0, 0], ["Ni", "2d", 0.5, 0, 0], ["Ni", "4g", 0.2415, 0.4962, 0.9915], ["O", "4g", 0.1161, 0.3222, 0.0987], ["O", "4g", 0.1967, 0.1741, 0.9033], ["O", "4g", 0.3019, 0.1838, 0.586], ["O", "4g", 0.3861, 0.3276, 0.3969]], "relaxed_in": "r²SCAN+U (U = 2.4 eV on Ni)", "starting_structure": "a calculated one from the Materials Project"}, "ground_state": {"method": "r²SCAN+U", "program": "dft", "energy_above_hull_meV_per_atom": 7, "magnetic_order": "ferrimagnetic", "kind_of_order_is_decided_in_this_method": false}, "notes_on_the_results": {"notes": ["The zone's boundary is listed only where a wave doubles the cell. The softest mode there has 57% of its kinetic energy on Ni, 30% on O and 13% on Ca, and moves the atoms mostly along a.", "The spectrum has no gap wider than 6 cm⁻¹.", "Its d or f orbitals are ordered, and how its modes split depends on which of their states the search found.", "The remaining notes are on the crystal's structure and ground state.", "The crystal's relaxation began in space group Pmmn with 28 atoms in the primitive cell, and didn't keep that symmetry.", "The magnetic order is undecided, since the lowest states are too close to rank with confidence.", "The gap depends on the order: in r²SCAN+U and on the same k-points, another state, with a net moment of 1.5 μB per formula unit, has a gap that is 0.25 eV narrower.", "Against the structure on which the magnetic orders were first compared, the lowest one's relaxation strains the crystal by up to 4.4% and shifts atoms by up to 0.27 Å."]}, "run_times": {"this_property": ["r²SCAN+U single point, 202 runs (spin-polarised): from 44 s (28 atoms, 192 k-points) to 7.2 min (56 atoms, 96 k-points) on 16 vCPUs, summing to 11 h.", "PBEsol+U single point, 2 runs (28 atoms, 36 k-points, spin-polarised): 17 to 26 s each on 4 vCPUs (AMD EPYC).", "PBEsol+U single point (28 atoms, 128 k-points, spin-polarised): 27 s on 16 vCPUs (AMD EPYC).", "PBEsol+U search for the lowest filling of the orbitals (28 atoms, 8 k-points, spin-polarised, light settings): 32 s on 4 vCPUs (AMD EPYC).", "PBEsol+U relaxation (28 atoms, 60 k-points, spin-polarised, 8 steps): 30 s on 16 vCPUs (AMD EPYC).", "PBEsol+U single point with band energies, 3 runs (28 atoms, 128 k-points, spin-polarised): from 21 s (bands at 20 k-points) to 59 s (bands at 152 k-points) on 16 vCPUs (AMD EPYC), summing to 1.8 min.", "PBEsol+U DFPT permittivity and Born charges with their ground state (28 atoms, 128 k-points, further k-points of its own for the field's response, spin-polarised): 3.4 min on 16 vCPUs (AMD EPYC).", "phonopy, phonon spectrum and thermal properties from given force constants (28 atoms): 8 s on 4 vCPUs (AMD EPYC).", "phonopy, phonon density of states from given force constants (28 atoms): 4 s on 4 vCPUs (AMD EPYC).", "phonopy, phonon dispersion from given force constants (28 atoms): 2 s on 4 vCPUs (AMD EPYC).", "Together these used 184 vCPU-hours."]}}